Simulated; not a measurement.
{"formula": "Fe2O(SO4)2·7H2O", "space_group": "P-1", "property": "Bader charges", "method": {"name": "r²SCAN+U+rVV10 (U = 2.5 eV on Fe), with Bader's analysis of the density", "program": "our DFT code", "known_error": "In our tests on over 100 crystals, our DFT code's and VASP's mean charges of an element differed by 0.01 e in the median, and by about 0.3 e at most, in perchlorates, where our DFT code's match a calculation with all the electrons."}, "notes": ["Sites are numbered by element in the order of the structure's list, and are given only where an element's atoms differ by 0.05 e or more.", "A Bader charge is not an oxidation state: in a salt it's usually smaller, and in an alloy it also counts how the atoms share the space.", "Our own script averages the atoms' charges, and gives any maximum of the density on a bond between two like atoms of a non-metal or metalloid to those atoms.", "The remaining notes are on the crystal's structure and ground state.", "In our tests on oxides, the gap in r²SCAN with a U missed measured ones by 0.5 eV on average, and was about as often too wide as too narrow.", "r²SCAN+U+rVV10 can choose the wrong magnetic order, or give one to a crystal that really has none."], "values": {"mean_charges_e": {"Fe": 2.01, "H": 0.65, "S": 4.09, "O": -1.33}, "charges_of_unlike_sites_e": {"O1": -1.25, "O2": -1.39, "O3": -1.28, "O4": -1.41, "O5": -1.2, "O6": -1.41, "O7": -1.25, "O8": -1.41, "O9": -1.25, "O10": -1.41, "O11": -1.4, "O12": -1.28, "O13": -1.24, "O14": -1.25, "O15": -1.4, "O16": -1.41}, "mean_basin_volumes_Å3": {"Fe": 7.6, "H": 1.7, "S": 3.5, "O": 16.2}}, "structure": {"cell": {"a": 6.587, "b": 8.68, "c": 11.479, "alpha": 98.79, "beta": 95.7, "gamma": 90.14}, "sites": [["Fe", "2i", 0.1454, 0.4086, 0.4352], ["Fe", "2i", 0.2278, 0.4302, 0.7395], ["H", "2i", 0.0294, 0.8094, 0.467], ["H", "2i", 0.0558, 0.86, 0.6054], ["H", "2i", 0.0659, 0.7534, 0.2169], ["H", "2i", 0.1113, 0.1336, 0.7354], ["H", "2i", 0.1684, 0.9055, 0.7967], ["H", "2i", 0.1947, 0.7937, 0.0529], ["H", "2i", 0.3114, 0.8761, 0.174], ["H", "2i", 0.3436, 0.9521, 0.7236], ["H", "2i", 0.311, 0.1209, 0.2807], ["H", "2i", 0.34, 0.3765, 0.9594], ["H", "2i", 0.3807, 0.9903, 0.3548], ["H", "2i", 0.4523, 0.6506, 0.6811], ["H", "2i", 0.5301, 0.3331, 0.8838], ["H", "2i", 0.4709, 0.361, 0.1847], ["S", "2i", 0.0752, 0.3153, 0.1448], ["S", "2i", 0.4399, 0.715, 0.4326], ["O", "2i", 0.0383, 0.1935, 0.4618], ["O", "2i", 0.0299, 0.5323, 0.8473], ["O", "2i", 0.0468, 0.2368, 0.7312], ["O", "2i", 0.0633, 0.812, 0.912], ["O", "2i", 0.1166, 0.4937, 0.597], ["O", "2i", 0.1438, 0.2864, 0.2687], ["O", "2i", 0.1948, 0.9547, 0.7284], ["O", "2i", 0.2589, 0.3242, 0.0838], ["O", "2i", 0.2598, 0.7747, 0.1298], ["O", "2i", 0.2865, 0.5907, 0.3828], ["O", "2i", 0.3428, 0.8636, 0.4622], ["O", "2i", 0.4037, 0.395, 0.8891], ["O", "2i", 0.3963, 0.0293, 0.2803], ["O", "2i", 0.4091, 0.6281, 0.7558], ["O", "2i", 0.4164, 0.2738, 0.6579], ["O", "2i", 0.4428, 0.3306, 0.4597]], "relaxed_in": "r²SCAN+U+rVV10 (U = 2.5 eV on Fe)", "starting_structure": "a measured one from the Crystallography Open Database"}, "ground_state": {"method": "r²SCAN+U+rVV10", "program": "our DFT code", "energy_above_hull_meV_per_atom": 0, "magnetic_order": "ferrimagnetic"}, "notes_on_the_results": {"notes": ["The basins leave out 6% of the cell, where the density is under 0.001 electrons per bohr³.", "The remaining notes are on the crystal's structure and ground state.", "Its volume ends 5% smaller than in the measured structure from which it began. The calculation leaves out thermal and zero-point expansion.", "Its opposed Fe moments are equal, as in an antiferromagnet, and it counts as ferrimagnetic only because no symmetry relates their sites."]}, "run_times": {"this_property": ["Our DFT code, r²SCAN+U+rVV10 single point with Bader charges (68 atoms, 72 k-points, spin-polarised): 3.0 min on 16 vCPUs (AMD EPYC)."]}}